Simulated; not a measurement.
{"formula": "VPd5Au2", "space_group": "I4/mmm", "property": "electric field gradients and quadrupole couplings", "method": {"name": "r²SCAN", "program": "our DFT code", "known_error": "These runs use our DFT code's usual PAW data, as the ground state did."}, "notes": ["The gradients are for atoms at rest. Vzz is the tensor's principal value of largest size. A coupling is the size of eQVzz/h, for the isotope's tabulated quadrupole moment Q (Stone, IAEA, INDC(NDS)-0833, 2021). A site's number counts its element's sites in the structure's order.", "Spin–orbit coupling is left out, which can move the gradients at and beside Au. In our tests it moved some heavy elements' by next to nothing, and Bi's in Bi₂Se₃ by over half.", "The gradients are those of the magnetic state, whose order, uneven filling of the orbitals or slight distortion can give a site a gradient or an asymmetry that the structure's symmetry forbids. Where it makes a site's atoms differ, the largest is given. An NQR line leaves out the hyperfine field of that order, which would split it.", "The remaining notes are on the crystal's structure and ground state.", "r²SCAN can give a metal moments that are too large, or that the real one lacks, and can choose the wrong order."], "caution": "Some of these results are doubtful; see the notes after them.", "values": {"sites": {"V": {"Vzz_1e21_V_per_m2": 1.78, "asymmetry": 0.1, "isotope": "51V", "quadrupole_coupling_size_MHz": 2.24, "highest_NQR_line_MHz": 0.48}, "Pd1": {"Vzz_1e21_V_per_m2": -7.64, "asymmetry": 0.01, "isotope": "105Pd", "quadrupole_coupling_size_MHz": 122, "highest_NQR_line_MHz": 36.6}, "Pd2": {"Vzz_1e21_V_per_m2": -5.12, "asymmetry": 0.28, "isotope": "105Pd", "quadrupole_coupling_size_MHz": 81.7, "highest_NQR_line_MHz": 24.1}, "Au": {"Vzz_1e21_V_per_m2": 2.48, "asymmetry": 0.01, "Vzz_axis": "along c", "isotope": "197Au", "quadrupole_coupling_size_MHz": 32.8, "highest_NQR_line_MHz": 16.4}}}, "structure": {"cell": {"a": 3.97, "c": 15.606}, "sites": [["V", "2a", 0, 0, 0], ["Pd", "2b", 0, 0, 0.5], ["Pd", "8g", 0, 0.5, 0.1173], ["Au", "4e", 0, 0, 0.2513]], "relaxed_in": "r²SCAN", "starting_structure": "a guess, made by putting other elements into another crystal's structure, and relaxing or resizing it with learned potentials"}, "ground_state": {"method": "r²SCAN", "program": "our DFT code", "energy_above_hull_meV_per_atom": 0, "magnetic_order": "antiferromagnetic"}, "notes_on_the_results": {"notes": ["At Au, a coarser mesh of k-points changes the gradient by 6%.", "By Löwdin's projections in our DFT code, Au's d orbitals hold 9.74 electrons, and dxy + dx²−y² − (dxz + dyz)/2 − dz² is 0.00, with z along the axis of Vzz. These counts move charge from anions to cations, so they compare only between sites with like neighbours, and to about 0.03 electron. A positive imbalance makes Vzz more positive, but uneven p orbitals, which aren't counted, often outweigh it.", "The gradient at Pd1 and Pd2 is what is left of large parts that cancel. In our repeats of gradients over 0.3 × 10²¹ V/m² that passed our other checks, our DFT code's and VASP's sizes differed by over a quarter at 3 of 36 sites of Pd.", "The gradient at Au is less sure than the known error says. Those of linear gold(I) were 11 to 38% too small, and those of square-planar gold(III) up to 1.9 mm/s off, most of all where the measured one is near zero.", "At V, Pd1 and Pd2, a coarser mesh of k-points may change the gradient by up to a quarter, or by 0.04 × 10²¹ V/m² where it is small."]}, "run_times": {"this_property": ["Our DFT code, r²SCAN single point with electric field gradients (16 atoms, 768 k-points, spin-polarised): 3.3 min on 16 vCPUs (Intel Xeon).", "Our DFT code, r²SCAN single point with electric field gradients on a coarser k-mesh as a check (16 atoms, 420 k-points, spin-polarised): 1.9 min on 16 vCPUs (Intel Xeon).", "Our DFT code, r²SCAN single point (16 atoms, 420 k-points, spin-polarised): 1.9 min on 16 vCPUs (AMD EPYC).", "Together these used 1.9 vCPU-hours."]}}